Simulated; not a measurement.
{"fragment": "cyclo[CCCHCHCH]", "formula": "C5H3", "face": "NiAl(110)", "about": "Part of a network of reactions for the thermal atomic layer deposition of NiAl on itself. The slab was cut from the crystal at rev-vdW-DF2's lattice (a = 2.881 Å), and is 6.2 Å thick, with its lowest 50% of atoms held and Al and Ni outermost. In rev-vdW-DF2 it had the lowest surface energy of 8 endings of 5 low-index faces that aren't polar, each in its smallest cell, at chemical potentials midway between those of the film's equilibria with its two neighbouring solids. In rev-vdW-DF2's tests of this slab with Cl, CO and an adatom, a finer k-mesh than the energies' moved an energy of adsorption by up to 0.02 eV (1.2%), a wider cell (where the site was the same) by 0.01 eV (1.1%), and more held layers by 0.04 eV (2.9%), where the percentages are of those energies' mean size.", "method": "Plane-wave PAW DFT. rev-vdW-DF2 made the structures and vibrations, from starts that learned potentials proposed, and r²SCAN+rVV10, optB88-vdW and RPBE are single points on those structures. optB88-vdW is close kin to rev-vdW-DF2, so their agreement shows little, and RPBE has no dispersion, so it binds large fragments too weakly. A star marks what is adsorbed. Each fragment is alone in its cell on a clean face, where a film that grows is crowded and rough. Energies are electronic, with no zero-point energy unless they say so. The slab is Al32Ni32, with its lowest 32 atoms held, in a cell of 0.94 nm² by 25 Å, with a dipole correction. Its k-mesh is 2×2 shifted for structures and 3×3 for energies, which are extrapolated from a Gaussian smearing of 0.2 eV. Each energy had a search for lower electronic states. rev-vdW-DF2's also tested for a magnet, and the other methods have spin only where it found one. Free molecules and solids were relaxed in rev-vdW-DF2 too, in cells and meshes of their own, and each method has one cutoff for them and the slab. Atoms count as bonded within 1.22 times the sum of their covalent radii plus 0.1 Å, and hollows of different stacking aren't told apart. Wavenumbers are with the slab held still, so by the reduced mass the stretch of a bond to one of its atoms is too low, by up to about half where that atom is much the lighter.", "search": "The learned potential PET-MAD relaxed 112 starts, which were made by docking it at random sites. It then tried 96 changes to the lowest. Another learned potential relaxed 144 more starts. DFT relaxed 5 of the proposed structures.", "known_errors": ["Against 9 binding energies of H, O and small molecules on Ru, Rh and Ir, derived from measurements, the mean absolute error was 0.33 eV (29% of the mean size) in rev-vdW-DF2, 0.49 (43%) in r²SCAN+rVV10, 0.33 (29%) in optB88-vdW and 0.29 (25%) in RPBE. In rev-vdW-DF2, all of them were too strong. RPBE's error is mostly that of NH₃ and two alkanes, which it binds too weakly or not at all. In rev-vdW-DF2, 7 differences between them of over 0.2 eV (0.61 on average) were 25% off, and 100% had the right sign. So rev-vdW-DF2 missed our pass mark (0.2 eV and 25%, with differences under 50% off and 85% right in sign). Trends between faces are barely tested. No measured case had a halogen, a precursor or a large ligand, or was on Mo or a compound.", "A random 75 early fragments were searched again, about three times as hard and from another seed. In rev-vdW-DF2 that found a state over 0.1 eV lower (3% of a mean formation energy) in 6 of them, by at most 0.8 eV. The larger ones among them had had about 50 to 65 starts on PET-MAD, where later ones have 112."], "first_starts_that_became_something_else_on_PET-MAD": {"[C]1[C]2[CH][CH][CH]12*": 1}, "formation_energy_eV": {"reaction": "5 CH4(g) → cyclo[CCCHCHCH]* + 8.5 H2(g)", "rev-vdW-DF2": 6.45, "r²SCAN+rVV10": 7.11, "optB88-vdW": 6.41, "RPBE": 7.8, "range": "1.39 eV, 20% of their mean size (0.70 eV without RPBE)", "signs": "agree"}, "in_rev-vdW-DF2": {"bonded": "C to 2 Al and 1 Ni (×2)", "bonds_to_the_slab_Å": {"C1–Ni(s)": [1.99], "C1–Al(s)": [2.04, 2.3], "C2–Ni(s)": [1.99], "C2–Al(s)": [2.04, 2.3]}, "own_bonds_Å": {"C1–C2": 1.53, "C2–C3": 1.42, "C3–H4": 1.09, "C3–C5": 1.4, "C5–H6": 1.09, "C1–C7": 1.42, "C5–C7": 1.4, "C7–H8": 1.09}, "bader_charge_e": -1.64, "bader_charges_e": {"C1": -0.82, "C2": -0.82, "C3": -0.03, "H4": 0.03, "C5": -0.04, "H6": 0.03, "C7": -0.03, "H8": 0.03}, "work_function_eV": {"clean": 4.89, "with_it": 4.68}, "d_band_centre_of_the_bonded_atoms_when_clean_eV": -1.53, "largest_move_of_a_slab_atom_Å": 0.11, "wavenumbers_cm-1": "78 120 133 246 284 339 578 583 725 785 797 815 893 893 1051 1071 1116 1195 1272 1400 1411 3103 3117 3127", "poses_and_their_eV_above_it_on_the_structures_mesh": [["C to 2 Al and 1 Ni (×2)", 0.0], ["C to 1 Al and 1 Ni (×2)", 0.11], ["C to 2 Al and 1 Ni; C to 1 Al and 2 Ni", 0.33]], "structure_Å": "C1 0.00 0.00 1.34; C2 -1.44 0.52 1.34; C3 -1.80 0.64 2.71; H4 -2.76 1.01 3.07; C5 -0.72 0.27 3.52; H6 -0.71 0.27 4.61; C7 0.37 -0.12 2.71; H8 1.33 -0.47 3.07; Al(s) 0.13 1.54 0.01; Al(s) -1.57 -1.03 0.01; Ni(s) 0.96 -0.90 -0.15; Ni(s) -2.40 1.41 -0.15"}, "run_times": ["a search for a fragment's poses with the learned potential PET-MAD (72 atoms): 732 s on 16 vCPUs (AMD EPYC).", "relaxations with a learned potential, and not DFT (72 atoms): 23 s on one shared H100.", "rev-vdW-DF2 relaxation of a slab, 6 runs (64 to 72 atoms): 23 to 122 s each on 16 vCPUs (AMD EPYC).", "rev-vdW-DF2 single point on a slab, with a search for lower electronic states, 3 runs (64 to 72 atoms): 12 to 166 s each on 16 vCPUs (AMD EPYC).", "r²SCAN+rVV10 single point on a slab, with a search for lower electronic states, 2 runs (64 to 72 atoms): 68 to 127 s each on 16 vCPUs (AMD EPYC).", "optB88-vdW single point on a slab, with a search for lower electronic states, 2 runs (64 to 72 atoms): 25 to 33 s each on 16 vCPUs (AMD EPYC).", "RPBE single point on a slab, with a search for lower electronic states, 2 runs (64 to 72 atoms): 17 to 37 s each on 16 vCPUs (AMD EPYC).", "rev-vdW-DF2 force constants of an adsorbate by finite differences in the DFT code, 2 runs (72 atoms): 262 to 287 s each on 16 vCPUs (AMD EPYC)."]}